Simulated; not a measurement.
{"formula": "VFeRh2", "space_group": "P4/mmm", "property": "electric field gradients and quadrupole couplings", "method": {"name": "r²SCAN", "program": "dft", "known_error": "In our tests on 74 crystals, none a known magnet or with a U, 83 quadrupole couplings lay typically 10% from the measured ones, but small ones can be far off, and in four salts with nearly degenerate d orbitals Fe's Mössbauer splittings were mostly 1.6 to 3 times too large."}, "notes": ["The gradients are for atoms at rest. Vzz is the tensor's principal value of largest size. A coupling is the size of eQVzz/h, for the isotope's tabulated quadrupole moment Q (Stone, IAEA, INDC(NDS)-0833, 2021).", "The gradients are those of the magnetic state, whose order, uneven filling of the orbitals or slight distortion can give a site a gradient or an asymmetry that the structure's symmetry forbids. Where it makes a site's atoms differ, the largest is given. An NQR line leaves out the hyperfine field of that order, which would split it.", "The remaining notes are on the crystal's structure and ground state.", "r²SCAN can give a metal moments that are too large, or that the real one lacks, and can choose the wrong order."], "caution": "Some of these results are doubtful; see the notes after them.", "structure": {"cell": {"a": 3.86, "c": 3.574}, "sites": [["V", "1a", 0, 0, 0], ["Fe", "1c", 0.5, 0.5, 0], ["Rh", "2e", 0, 0.5, 0.5]], "relaxed_in": "r²SCAN", "starting_structure": "a calculated one from the Alexandria database"}, "values": {"sites": {"V": {"Vzz_1e21_V_per_m2": 1.04, "asymmetry": 0.0, "Vzz_axis": "along c", "isotope": "51V", "quadrupole_coupling_size_MHz": 1.31, "highest_NQR_line_MHz": 0.28}, "Fe": {"Vzz_1e21_V_per_m2": 0.28, "asymmetry": 0.0}, "Rh": {"Vzz_1e21_V_per_m2": -5.0, "asymmetry": 0.81}}}, "ground_state": {"method": "r²SCAN", "program": "dft", "energy_above_hull_meV_per_atom": 0, "magnetic_order": "ferrimagnetic"}, "notes_on_the_results": {"notes": ["By Löwdin's projections, V's d orbitals hold 3.80 electrons, and dxy + dx²−y² − (dxz + dyz)/2 − dz² is +0.09, with z along the axis of Vzz. These counts move charge from anions to cations, so they compare only between sites with like neighbours, and to about 0.03 electron. A positive imbalance makes Vzz more positive, but uneven p orbitals, which aren't counted, often outweigh it.", "At Fe and Rh, a coarser mesh of k-points may change the gradient by up to a quarter, or by 0.04 × 10²¹ V/m² where it is small.", "Where the asymmetry is near 1, Vzz's sign and axis say little."]}, "run_times": {"this_property": ["r²SCAN single point with electric field gradients, 2 runs (4 atoms, spin-polarised): 43 s (7,200 k-points) and 96 s (18,522 k-points) on 16 vCPUs (AMD EPYC).", "r²SCAN single point (4 atoms, 3,744 k-points, spin-polarised): 97 s on 4 vCPUs (AMD EPYC).", "Together these used 44 vCPU-minutes."]}}